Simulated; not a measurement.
{"formula": "BaGa2Sb2", "space_group": "Pnma", "property": "surface energy and band edges", "of": {"face": "(1 0 0)", "termination": "Ga, with Ba at 0.08 Å beneath it as cut"}, "method": {"name": "r²SCAN+rVV10 on a slab, with HSE06 for the band edges that are marked so", "program": "dft", "known_error": "In our tests on ten faces, ionisation energies were on average 0.4 eV off in HSE06 and 0.8 in r²SCAN, and up to 1.1 and 1.7 too low (MgO), and seven faces' affinities 0.3 and 0.4 eV off on average, and up to 0.9 and 1.2; the surface energy is untested."}, "notes": ["The cut breaks 4.4 Ba–Sb (3.58 Å) and 4.4 Ga–Sb (2.81 Å) bonds per nm², besides 17.6 Ba–Ga (3.42 to 3.75 Å) contacts, for the two new faces together.", "The slab is bare and stoichiometric. A learned potential (PET-OMat) chose its cut and starting positions, from which r²SCAN+rVV10 relaxed it, with its middle held. A reconstruction may have been missed.", "The values leave out spin–orbit coupling."], "caution": "The crystal's structure or ground state is in some doubt; see the notes after the results.", "structure": {"cell": {"a": 25.543, "b": 4.437, "c": 10.262}, "sites": [["Ba", "4c", 0.0382, 0.25, 0.2198], ["Ba", "4c", 0.2926, 0.25, 0.9492], ["Ga", "4c", 0.0349, 0.25, 0.6036], ["Ga", "4c", 0.0791, 0.25, 0.8214], ["Ga", "4c", 0.2848, 0.25, 0.2972], ["Ga", "4c", 0.3181, 0.25, 0.5314], ["Sb", "4c", 0.171, 0.25, 0.6995], ["Sb", "4c", 0.1857, 0.25, 0.1854], ["Sb", "4c", 0.4212, 0.25, 0.4725], ["Sb", "4c", 0.4302, 0.25, 0.9797]], "relaxed_in": "r²SCAN+rVV10", "starting_structure": "a measured one from the Crystallography Open Database", "slab": {"atoms": 80, "thickness_A": 51.1, "surface_cell": {"a": 4.44, "b": 10.26, "gamma": 90.0}}}, "values": {"surface_energy_J_per_m2": 0.57, "ionisation_energy_eV": 3.54, "electron_affinity_eV": 3.3, "ionisation_energy_hse06_eV": 3.56, "electron_affinity_hse06_eV": 3.13, "gap_at_face_eV": 0.24, "tensile_surface_stress_averaged_over_directions_N_per_m": -0.4, "outer_atoms_move_out_from_slab_middle_A": {"Ga": -0.41}}, "ground_state": {"method": "r²SCAN+rVV10", "program": "dft", "energy_above_hull_meV_per_atom": 0, "magnetic_order": "none"}, "notes_on_the_results": {"notes": ["Another cut of this face gives 0.58 J/m², as the mean of its two sides.", "The remaining notes are on the crystal's structure and ground state.", "Learned potentials relaxed some other structures of this formula and put them higher, and DFT didn't calculate them, so one may still be lower.", "The ground state's band edges weren't searched for again with spin–orbit coupling, so its gap with that may be too wide.", "In r²SCAN+rVV10, a gap as narrow as this crystal's is often half the real one, or less."]}, "run_times": {"this_property": ["The learned potential PET-OMat, first guess at the structure, which DFT may not use (40 atoms): 13 s on 4 vCPUs (AMD EPYC).", "The learned potential PET-OMat, screening and relaxations of candidate slabs, 4 runs: from 2.6 min (at most 128 atoms, 1 face) to 9.2 min (at most 128 atoms, 13 faces) on 16 vCPUs (AMD EPYC), summing to 20 min.", "r²SCAN+rVV10 single point, 15 runs: from 17 s (40 atoms, 8 k-points, cell with vacuum) to 7.2 min (120 atoms, 26 k-points, cell with vacuum) on 16 vCPUs, summing to 33 min.", "r²SCAN+rVV10 relaxation in a fixed cell, 9 runs (cell with vacuum): from 38 s (40 atoms, 15 k-points, 6 steps) to 8.2 min (120 atoms, 18 k-points, 7 steps) on 16 vCPUs, summing to 31 min.", "r²SCAN+rVV10 single point with band energies, 6 runs: from 17 s (40 atoms, 18 k-points, bands at 1 k-point) to 15 min (200 atoms, 6 k-points, bands at 9 k-points, cell with vacuum) on 16 vCPUs (AMD EPYC), summing to 35 min.", "HSE06 single point with band energies (40 atoms, 6 k-points, bands at 3 k-points): 54 s on 32 vCPUs (AMD EPYC).", "HSE06 single point with band energies, 4 runs (40 atoms, 6 k-points): from 1.9 min to 2.2 min (both of those: bands at 8 k-points) on 32 vCPUs (AMD EPYC), summing to 8.2 min.", "HSE06 single point, 3 runs (cell with vacuum): from 3.0 min (40 atoms, 8 k-points) to 13 min (80 atoms, 5 k-points) on 16 vCPUs (AMD EPYC), summing to 19 min.", "Together these used 41 vCPU-hours.", "These runs were for 4 cuts of its faces together."]}}